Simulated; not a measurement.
{"formula": "Bi1.75Cr0.25Te3", "space_group": "R-3m", "property": "random alloy", "of": {"alloy": "(Bi1-xCrx)2Te3", "x": 0.125}, "method": {"name": "r²SCAN+rVV10 on a special quasirandom cell of 60 atoms, at 0 K and without the entropy of mixing; the gap is HSE06's without spin–orbit coupling, from that cell's highest filled level to its lowest empty one", "program": "The DFT code, and icet 4.0 for the arrangement", "known_error": "In our tests on 44 magnetic insulators of 3d metals, HSE06 missed the measured gap, mostly an edge of absorption, by 0.7 eV on average, and was usually too wide."}, "notes": ["The gap is that of one small arrangement, whose outermost levels may lie on a few atoms, so it can differ in a larger cell.", "Without a U, r²SCAN's gap in a compound with moments on an open d shell can be several times too narrow, or missing.", "HSE06 can hold up the moments of an open d shell, and open a false gap in a compound that is really a metal, or make a real gap far too wide.", "r²SCAN+rVV10 can choose the wrong magnetic order for an end member, or give one to a crystal that really has none.", "Spin–orbit coupling is left out, which may narrow the gap.", "The cell holds only 3 Cr atoms, so it is a rough stand-in for a random alloy.", "The distances are means over each shared site's 6 nearest atoms."], "values": {"band_gap_eV": 0.81, "mixing_energy_meV_per_atom": 9.5, "interaction_parameter_eV_per_shared_site": 0.217, "formation_energy_eV_per_atom": -0.274, "net_spin_moment_μB_per_atom": 0.15, "mean_sizes_of_spin_moments_in_atomic_spheres_μB": {"Cr": 3.24}, "density_g_per_cm3": 7.43, "volume_Å3_per_atom": 34.02, "volume_above_vegards_law_percent": 0.9, "mean_nearest_neighbour_distances_Å": {"Bi–Te": 3.16, "Cr–Te": 2.82}}, "structure": {"cell": {"a": 4.338, "c": 31.313}, "sites": [[{"Bi": 0.875, "Cr": 0.125}, "6c", 0, 0, 0.3974], ["Te", "3a", 0, 0, 0], ["Te", "6c", 0, 0, 0.216]], "relaxed_in": "r²SCAN+rVV10", "starting_structure": "one between the relaxed Bi2Te3 and Cr2Te3, both begun in the structure of Bi2Te3, which is a measured one from the Crystallography Open Database"}, "ground_state": {"method": "r²SCAN+rVV10", "program": "dft", "energy_above_hull_meV_per_atom": 17}, "notes_on_the_results": {"notes": ["Among measured and predicted phases the hull is of another form of Bi2Te3 (R-3m) and Cr2Te3 (P-31c), and lies 8 meV per atom below the end members in this structure, from which the mixing energy is taken.", "The cell's spins were started in the ferromagnetic order that was found for Cr2Te3. No other start was tried, so a lower state may exist, and a real alloy's spins may be disordered. The mixing energy is taken from each end member's own lowest state, which for Bi2Te3 has no moments.", "The structure is the supercell's average, in Bi2Te3's symmetry, and the atoms lie up to 0.48 Å from its sites. A learned potential took the relaxation's first steps, and DFT finished it.", "The formation energy is relative to rhombohedral Bi, antiferromagnetic bcc Cr and trigonal Te."]}, "run_times": {"this_property": ["r²SCAN+rVV10 single point, 3 runs (5 atoms): from 4 s (100 k-points) to 9 s (64 k-points, spin-polarised) on 4 vCPUs, summing to 18 s.", "r²SCAN+rVV10 relaxation, 4 runs (5 atoms): from 3 s (64 k-points, 2 steps) to 19 s (338 k-points, 6 steps) on 4 vCPUs, summing to 34 s.", "r²SCAN+rVV10 single point with band energies, 2 runs (5 atoms, 144 k-points): 6 s (bands at 23 k-points) and 8 s (bands at 94 k-points) on 4 vCPUs (AMD EPYC).", "r²SCAN+rVV10+SOC single point with band energies (5 atoms, 100 k-points, bands at 6 k-points): 7 s on 4 vCPUs (AMD EPYC).", "r²SCAN+rVV10+SOC single point with band energies (5 atoms, 100 k-points, with a search for the band edges over many further k-points): 13 s on 16 vCPUs (AMD EPYC).", "The learned potential PET-OMat, first guess at the structure, which DFT may not use (5 atoms): 7 s on 4 vCPUs (Intel Xeon).", "r²SCAN+rVV10 single point, 11 runs (spin-polarised): from 10 s (5 atoms, 338 k-points, light settings) to 20 s (5 atoms, 392 k-points, light settings) on 4 vCPUs (Intel Xeon), summing to 2.5 min.", "r²SCAN+rVV10 single point, 9 runs (spin-polarised): from 8 s (10 atoms, 196 k-points, light settings) to 9.8 min (60 atoms, 48 k-points) on 16 vCPUs (Intel Xeon), summing to 13 min.", "r²SCAN+rVV10 relaxation, 4 runs (spin-polarised): from 8 s (5 atoms, 432 k-points, 7 steps) to 8.7 min (60 atoms, 3×3×3 k-mesh, 7 steps) on 16 vCPUs, summing to 9.4 min.", "r²SCAN+rVV10 relaxation, 2 runs (5 atoms, spin-polarised): 15 s (100 k-points, 6 steps) and 15 s (121 k-points, 3 steps) on 4 vCPUs (Intel Xeon).", "r²SCAN+rVV10 single point with band energies, 8 runs (spin-polarised): from 10 s (5 atoms, 784 k-points, bands at 8 k-points) to 24 min (60 atoms, 48 k-points, bands at 30 k-points) on 16 vCPUs (Intel Xeon), summing to 93 min.", "The learned potential PET-OMat, relaxations of the shaken end members, with the choice of their supercell (60 atoms): 16 s on 4 vCPUs (Intel Xeon).", "icet and the learned potential PET-OMat, search for a special quasirandom structure, and its relaxation to start DFT from (60 atoms): 25 s on 4 vCPUs (Intel Xeon).", "HSE06 single point with band energies, 2 runs (60 atoms, 4 k-points, bands at 3 k-points, spin-polarised): 13 to 19 min each on 32 vCPUs (Intel Xeon).", "PBEsol+U single point, 6 runs (60 atoms, 2 k-points, spin-polarised): 24 to 44 s each on 16 vCPUs (Intel Xeon), summing to 3.5 min.", "PBEsol+U search for the lowest filling of the orbitals (60 atoms, 2 k-points, spin-polarised, light settings): 21 min on 16 vCPUs (Intel Xeon).", "Together these used 54 vCPU-hours.", "Of these, the runs added for a random alloy's supercell (methods run: r²SCAN+rVV10, a learned potential, HSE06, PBEsol+U) used 54 vCPU-hours.", "A calculation may also rest on runs that weren't added for it.", "Its runs, timed or not, include those on its pure end members."]}}